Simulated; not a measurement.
{"material": "amorphous SiO₂/largely crystalline HfO₂ with an oxide layer of 50% Al and 50% Zr", "family": "dipole layers between amorphous silica and largely crystalline hafnia", "design": {"dopant": "Al", "codopant": "Zr", "share": 50}, "added_cations_1e14_per_cm2": {"Al": 3.63, "Zr": 3.63}, "method": "Learned potentials made this structure. NEP89 quenched the two films, and PET-MAD relaxed them, and then, with every mass set to 25 u, melted the middle of the stack at 5000 K, held it at 3200 K for 4.5 ps, cooled it to 1400 K in 9 ps and then to 100 K, and relaxed it. r²SCAN at 500 eV (PAW, Γ point, dipole correction) then relaxed it for up to 12 steps, towards 0.12 eV/Å. Atoms tagged 0 stayed where the potentials put them, and those tagged 2 moved as one body. The undoped stacks' and crystalline oxides' values were calculated beforehand in the DFT code, with the same PAW files. A threshold shift is the vacuum step of a blank, which is the same stack with a layer of HfO₂, less this stack's.", "check_against_measurements": "This method missed its check: for six elements, differences between mean shifts were 0.32 V off, where 0.25 was allowed and predicting no change gives 0.44. That supports a large change's direction, and not its size. The other quantities are unchecked. Measured with Al alone, in other stacks: +40 mV for each 10¹⁴/cm² (Suarez-Segovia et al., IEEE Electron Device Letters), and +0.12 V for 0.56 nm of its oxide (Zheng et al., IEEE Transactions on Electron Devices, 2022). No measured shift was compared for Zr.", "limits": "There is no silicon channel, gate metal or fixed charge, and the layer was put at the interface by hand. The potentials have no explicit long-range electrostatics. PET-MAD's energies favour large dipoles more than r²SCAN's do, so it probably exaggerates differences between layers. The slab's free faces can set its gap. The melt's height is fixed by an assumed volume for each oxide, which the added thickness mostly repeats.", "note": "This is one small glass. Its step scatters from glass to glass by 0.6 to 1.2 V, depending on the layer, so only the mean of many is a prediction. A state's shares are as the DFT code divides it among the atoms, and another division would give other shares.", "zero_of_the_shifts": "The blank only adds HfO₂ to HfO₂, which should shift nothing, yet its vacuum step lies 0.26 ± 0.05 V from that of the stack with no layer, for an unknown cause. So the zero of these shifts is unsure by about that much, and those from the blank were mostly more negative than the measured ones.", "threshold_shift_of_all_cells_V": {"mean": 0.092, "standard_error": 0.076, "cells": 128, "mean_from_the_stack_with_no_layer": 0.357}, "r2SCAN": {"vacuum_step_hafnia_less_silica_eV": -1.298, "slab_gap_eV": 4.39, "highest_filled_state_shares": {"O": 0.95, "Si": 0.0, "Hf": 0.05, "Zr": 0.0, "Al": 0.0}, "lowest_empty_state_shares": {"O": 0.34, "Si": 0.0, "Hf": 0.22, "Zr": 0.43, "Al": 0.01}, "threshold_shift_V": -0.493, "largest_force_left_eV_per_angstrom": 0.077, "dopants": {"Al": {"effective_coordination_number": 3.92, "oxygen_bond_angstrom": 1.757, "share_of_its_oxygens_on_Si": 0.31, "share_of_its_oxygens_on_Hf": 0.31}, "Zr": {"effective_coordination_number": 4.94, "oxygen_bond_angstrom": 2.055, "share_of_its_oxygens_on_Si": 0.21, "share_of_its_oxygens_on_Hf": 0.53}}, "Si_O_Si_bridges": 44, "oxygens_on_one_Si": 8, "O_O_bonds": 0}, "structure_from_the_learned_potentials": {"cell_angstrom": [10.5, 10.5, 29.0], "elements": "O O Si O Si O Si O O O O Si O Si O O Si O O O O O O Si O O O O Si O O O Si Si Si O O Si O O Si O Si O O Si Si O O Si O Si Si O Si Si O O O O O O O O O O O Si O O Si Si Hf O O Hf O Hf Hf O O O O O O Hf O Hf O O O O O Hf Hf O Hf Hf O O Hf Hf O O Hf Hf Hf O O Hf O Hf O O O O O O Hf Hf O O O Hf O Hf O O O O O O O O O O O O Hf O O O Hf Hf O O O O Zr Zr O Zr Al O O O O Al Al O O O O Al Zr O", "tags": "1110001100010010101011111100111101111010010011000101000010111001101101012222221122122222112122221221112112112121112222121212112111211111211211211111111111111111111111", "positions_angstrom": [[4.997, 1.688, 13.168], [3.214, 5.125, 10.423], [0.685, 6.227, 11.081], [10.055, 2.446, 9.178], [4.059, 4.326, 6.228], [10.076, 6.903, 8.02], [4.32, 5.884, 11.353], [8.009, 0.899, 12.826], [9.13, 8.247, 6.141], [6.52, 6.773, 7.983], [8.006, 0.011, 6.073], [4.404, 8.802, 10.84], [5.602, 4.932, 6.162], [1.937, 6.441, 5.92], [1.281, 7.277, 9.961], [5.473, 0.71, 6.81], [7.671, 4.545, 12.472], [7.048, 4.171, 8.215], [7.489, 6.209, 12.315], [9.766, 10.467, 7.926], [8.852, 0.356, 10.366], [5.823, 8.433, 10.25], [3.569, 9.534, 9.673], [3.01, 0.571, 9.562], [4.954, 3.382, 9.541], [9.869, 6.956, 11.656], [3.003, 5.303, 5.382], [2.064, 6.485, 7.545], [8.87, 10.384, 11.914], [6.853, 3.656, 13.538], [2.093, 3.147, 9.426], [5.663, 5.651, 10.396], [3.913, 1.186, 6.654], [8.343, 7.371, 11.518], [6.329, 4.257, 9.758], [4.547, 9.799, 12.222], [1.543, 6.084, 12.423], [9.46, 9.825, 6.436], [7.419, 3.907, 10.936], [7.665, 1.368, 8.268], [1.809, 9.397, 6.177], [8.06, 7.482, 9.916], [6.841, 5.403, 7.159], [6.835, 9.361, 8.186], [8.238, 8.888, 12.14], [0.614, 3.26, 10.117], [6.793, 7.977, 9.042], [0.389, 10.054, 5.652], [3.007, 0.001, 5.945], [3.981, 0.962, 12.228], [3.948, 2.685, 5.936], [3.458, 4.02, 9.253], [1.074, 7.456, 8.38], [0.328, 6.162, 5.615], [9.141, 1.09, 8.942], [9.542, 6.713, 6.493], [2.423, 0.887, 12.685], [3.537, 4.511, 7.708], [3.972, 1.32, 10.656], [8.788, 3.829, 15.77], [0.273, 4.82, 10.346], [3.166, 1.264, 8.1], [1.465, 8.93, 7.74], [0.619, 2.493, 11.554], [3.816, 7.439, 11.397], [2.218, 7.992, 5.415], [10.452, 10.487, 12.354], [9.846, 4.051, 14.496], [8.254, 5.712, 6.38], [1.522, 0.485, 10.216], [6.946, 0.243, 7.316], [1.097, 0.958, 11.744], [9.876, 8.755, 23.181], [2.872, 2.258, 21.612], [8.121, 4.662, 23.608], [8.125, 0.848, 22.092], [9.871, 2.26, 21.609], [4.623, 0.848, 22.096], [4.616, 5.018, 18.062], [8.07, 1.209, 19.987], [2.873, 7.506, 21.596], [1.124, 9.9, 23.613], [10.476, 8.279, 17.502], [8.127, 9.904, 23.613], [9.875, 4.978, 21.793], [6.375, 8.757, 23.185], [6.373, 10.233, 21.803], [1.126, 6.094, 22.076], [6.226, 0.939, 17.983], [8.301, 3.565, 19.086], [4.621, 9.903, 23.618], [9.833, 5.732, 18.102], [9.879, 7.506, 21.593], [2.875, 3.511, 23.194], [6.374, 3.514, 23.189], [8.122, 2.218, 23.565], [2.939, 2.463, 19.491], [9.873, 3.512, 23.191], [9.876, 10.232, 21.797], [1.111, 8.768, 19.725], [4.531, 10.282, 18.364], [8.08, 4.791, 17.4], [4.626, 2.216, 23.569], [4.701, 3.591, 19.636], [6.466, 7.662, 19.488], [1.124, 0.847, 22.091], [9.845, 2.26, 19.488], [1.129, 6.267, 19.902], [1.124, 7.458, 23.551], [9.859, 7.438, 19.382], [1.125, 4.656, 23.609], [1.203, 4.83, 18.296], [5.987, 8.875, 17.56], [6.264, 3.77, 17.647], [6.374, 4.979, 21.788], [8.127, 7.464, 23.547], [6.37, 2.259, 21.608], [2.876, 4.976, 21.795], [2.846, 7.598, 19.446], [8.125, 6.097, 22.074], [8.17, 8.81, 19.038], [4.626, 4.66, 23.609], [8.107, 6.473, 20.02], [2.874, 8.755, 23.183], [1.079, 1.046, 19.931], [7.835, 10.257, 17.527], [1.12, 2.213, 23.566], [4.656, 6.305, 19.789], [8.157, 8.906, 16.069], [9.705, 0.59, 18.11], [6.376, 7.509, 21.595], [2.704, 6.93, 14.819], [0.126, 2.998, 17.61], [4.575, 8.834, 19.71], [2.951, 3.747, 17.847], [0.05, 2.58, 14.437], [4.628, 7.463, 23.547], [1.166, 3.589, 19.825], [6.453, 2.481, 19.379], [2.874, 10.231, 21.8], [6.55, 6.319, 17.941], [4.631, 1.076, 19.956], [4.625, 6.095, 22.074], [1.103, 10.206, 18.346], [2.828, 8.943, 17.685], [6.038, 10.471, 14.873], [4.463, 5.482, 12.9], [5.028, 5.856, 16.002], [10.151, 1.678, 16.129], [6.845, 1.657, 14.169], [0.303, 7.84, 14.831], [6.504, 7.457, 16.13], [4.912, 9.467, 14.069], [3.34, 9.667, 14.762], [5.405, 7.8, 14.38], [8.226, 1.163, 15.946], [8.282, 6.446, 16.004], [9.524, 7.767, 16.06], [1.174, 6.423, 14.075], [9.21, 4.423, 13.046], [0.428, 5.142, 14.964], [2.846, 0.917, 18.13], [2.78, 6.217, 17.968], [4.327, 6.326, 14.425], [2.01, 8.771, 15.735], [0.924, 0.016, 16.222]]}, "structure_after_r2SCAN": {"cell_angstrom": [10.5, 10.5, 29.0], "elements": "O O Si O Si O Si O O O O Si O Si O O Si O O O O O O Si O O O O Si O O O Si Si Si O O Si O O Si O Si O O Si Si O O Si O Si Si O Si Si O O O O O O O O O O O Si O O Si Si Hf O O Hf O Hf Hf O O O O O O Hf O Hf O O O O O Hf Hf O Hf Hf O O Hf Hf O O Hf Hf Hf O O Hf O Hf O O O O O O Hf Hf O O O Hf O Hf O O O O O O O O O O O O Hf O O O Hf Hf O O O O Zr Zr O Zr Al O O O O Al Al O O O O Al Zr O", "tags": "1110001100010010101011111100111101111010010011000101000010111001101101012222221122122222112122221221112112112121112222121212112111211111211211211111111111111111111111", "positions_angstrom": [[4.984, 1.682, 13.155], [3.202, 5.168, 10.288], [0.676, 6.179, 10.98], [10.055, 2.446, 9.178], [4.059, 4.326, 6.228], [10.076, 6.903, 8.02], [4.324, 5.876, 11.21], [7.983, 0.926, 12.729], [9.13, 8.247, 6.141], [6.52, 6.773, 7.983], [8.006, 0.011, 6.073], [4.395, 8.801, 10.789], [5.602, 4.932, 6.162], [1.937, 6.441, 5.92], [1.293, 7.298, 9.952], [5.473, 0.71, 6.81], [7.697, 4.531, 12.396], [7.048, 4.171, 8.215], [7.517, 6.198, 12.271], [9.766, 10.467, 7.926], [8.863, 0.318, 10.336], [5.827, 8.428, 10.244], [3.563, 9.531, 9.626], [2.994, 0.567, 9.554], [4.95, 3.358, 9.542], [9.899, 6.922, 11.617], [3.003, 5.303, 5.382], [2.064, 6.485, 7.545], [8.871, 10.38, 11.886], [6.881, 3.668, 13.475], [2.107, 3.115, 9.408], [5.675, 5.672, 10.276], [3.913, 1.186, 6.654], [8.379, 7.366, 11.49], [6.319, 4.244, 9.722], [4.562, 9.811, 12.136], [1.579, 5.872, 12.251], [9.46, 9.825, 6.436], [7.41, 3.897, 10.882], [7.665, 1.368, 8.268], [1.809, 9.397, 6.177], [8.078, 7.504, 9.9], [6.841, 5.403, 7.159], [6.835, 9.361, 8.186], [8.275, 8.875, 12.136], [0.626, 3.262, 10.071], [6.793, 7.977, 9.042], [0.389, 10.054, 5.652], [3.007, 0.001, 5.945], [3.972, 0.957, 12.209], [3.948, 2.685, 5.936], [3.462, 3.987, 9.223], [1.074, 7.456, 8.38], [0.328, 6.162, 5.615], [9.141, 1.09, 8.942], [9.542, 6.713, 6.493], [2.419, 0.883, 12.672], [3.537, 4.511, 7.708], [3.948, 1.326, 10.642], [8.862, 3.608, 15.473], [0.245, 4.822, 10.183], [3.166, 1.264, 8.1], [1.465, 8.93, 7.74], [0.65, 2.52, 11.513], [3.822, 7.43, 11.355], [2.218, 7.992, 5.415], [10.442, 10.516, 12.349], [9.945, 3.909, 14.263], [8.254, 5.712, 6.38], [1.51, 0.473, 10.213], [6.946, 0.243, 7.316], [1.095, 0.98, 11.734], [9.965, 8.531, 22.739], [2.961, 2.034, 21.17], [8.21, 4.438, 23.166], [8.213, 0.624, 21.651], [9.959, 2.036, 21.168], [4.712, 0.624, 21.654], [4.684, 4.809, 17.646], [8.146, 0.978, 19.534], [2.961, 7.282, 21.154], [1.213, 9.676, 23.171], [10.592, 8.061, 17.111], [8.216, 9.68, 23.172], [9.963, 4.754, 21.351], [6.463, 8.533, 22.743], [6.461, 10.008, 21.362], [1.214, 5.869, 21.634], [6.278, 0.751, 17.574], [8.381, 3.354, 18.695], [4.709, 9.679, 23.177], [9.926, 5.519, 17.705], [9.968, 7.282, 21.151], [2.963, 3.287, 22.752], [6.462, 3.29, 22.747], [8.21, 1.994, 23.123], [3.016, 2.259, 19.056], [9.961, 3.288, 22.75], [9.964, 10.008, 21.356], [1.197, 8.566, 19.348], [4.604, 10.074, 17.945], [8.149, 4.621, 17.062], [4.714, 1.992, 23.127], [4.778, 3.383, 19.218], [6.557, 7.469, 19.072], [1.213, 0.623, 21.65], [9.93, 2.056, 19.066], [1.227, 6.057, 19.466], [1.213, 7.233, 23.11], [9.95, 7.221, 18.973], [1.213, 4.432, 23.168], [1.293, 4.624, 17.85], [6.093, 8.675, 17.188], [6.349, 3.56, 17.232], [6.463, 4.755, 21.346], [8.216, 7.24, 23.105], [6.458, 2.035, 21.167], [2.964, 4.752, 21.354], [2.932, 7.383, 19.025], [8.213, 5.873, 21.632], [8.277, 8.593, 18.639], [4.714, 4.436, 23.168], [8.193, 6.242, 19.582], [2.962, 8.53, 22.742], [1.172, 0.856, 19.515], [7.9, 10.082, 17.155], [1.208, 1.989, 23.124], [4.751, 6.099, 19.351], [8.264, 8.727, 15.708], [9.805, 0.372, 17.725], [6.465, 7.285, 21.153], [2.778, 6.774, 14.575], [0.243, 2.769, 17.216], [4.661, 8.633, 19.3], [3.044, 3.533, 17.415], [0.163, 2.457, 14.12], [4.716, 7.239, 23.105], [1.26, 3.396, 19.396], [6.524, 2.272, 18.961], [2.963, 10.007, 21.358], [6.675, 6.128, 17.535], [4.71, 0.869, 19.527], [4.713, 5.871, 21.633], [1.182, 9.998, 17.98], [2.899, 8.729, 17.328], [6.122, 10.38, 14.733], [4.503, 5.335, 12.695], [5.123, 5.687, 15.679], [10.258, 1.464, 15.755], [6.846, 1.658, 14.11], [0.371, 7.666, 14.466], [6.641, 7.275, 15.761], [5.017, 9.381, 13.907], [3.455, 9.547, 14.59], [5.468, 7.686, 14.093], [8.311, 1.017, 15.671], [8.398, 6.251, 15.606], [9.611, 7.583, 15.688], [1.252, 6.22, 13.884], [9.267, 4.378, 12.867], [0.544, 4.954, 14.827], [2.922, 0.708, 17.711], [2.866, 6.009, 17.54], [4.392, 6.211, 14.173], [2.06, 8.598, 15.41], [0.993, -0.179, 15.842]]}, "run_times": ["melt and quench of 2 cells with the learned potential PET-MAD, 64 runs (166 atoms): 2,160 to 4,729 s each on 4 vCPUs (Intel Xeon).", "r²SCAN relaxation, 128 runs (166 atoms): 83 to 837 s each on 16 vCPUs (AMD EPYC, Intel Xeon).", "HSE06 single point, 4 runs (166 atoms): 379 to 714 s each on 16 vCPUs (AMD EPYC, Intel Xeon)."]}